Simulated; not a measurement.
{"material": "amorphous Mo₄₄B₄₀Ti₁₀W₆", "nominal_atomic_percent": {"B": 40.0, "Mo": 44.0, "Ti": 10.0, "W": 6.0}, "how_its_cells_were_made": "The learned potential PET-MAD-S 1.6 cooled 6 melts of about 100 atoms (starting temperature 3700 to 4200 K) at 100 to 120 K/ps, with its pressure corrected to DFT's, to 45% of their starting temperature, and then to 300 K in a few ps. VASP, in r²SCAN at one k-point, without spin, then relaxed each glass's atoms and volume at 0 K. So fast a quench leaves more disorder than a real glass has, and the composition may really crystallise or unmix.", "cell": "Number 3 of 6. One cell's values scatter about the glass's.", "atoms_in_the_cell": {"B": 40, "Mo": 44, "Ti": 10, "W": 6}, "structure": {"method": "A learned potential's quench, relaxed in r²SCAN by VASP.", "cubic_cell_side_angstrom": 10.646, "positions_angstrom": {"B": [[10.53, 7.41, 5.63], [9.4, 4.3, 1.6], [10.47, 8.19, 9.9], [2.54, 5.04, 0.37], [9.84, 2.72, 2.3], [3.47, 8.04, 0.69], [3.05, 8.4, 2.51], [6.9, 4.93, 6.06], [5.21, 5.29, 5.96], [10.63, 9.32, 2.7], [6.94, 9.2, 5.07], [2.99, 3.33, 0.64], [2.45, 1.47, 4.75], [6.41, 7.57, 7.24], [6.29, 8.9, 1.36], [6.6, 1.91, 3.63], [5.46, 1.17, 2.36], [0.72, 0.31, 7.07], [7.73, 2.07, 10.29], [1.89, 3.96, 7.18], [2.35, 0.39, 0.64], [6.24, 5.69, 9.54], [4.92, 2.73, 3.47], [5.82, 5.32, 1.36], [9.99, 3.88, 5.29], [9.24, 10.29, 3.16], [1.37, 5.53, 7.92], [5.15, 8.5, 0.13], [4.72, 7.12, 6.45], [8.82, 7.65, 9.57], [4.2, 0.52, 8.21], [8.7, 2.33, 8.75], [1.89, 4.98, 3.59], [6.02, 2.73, 9.91], [8.58, 10.03, 4.85], [4.87, 1.0, 6.67], [7.23, 7.92, 2.44], [1.77, 2.06, 0.44], [10.6, 7.58, 2.18], [9.41, 9.04, 8.65]], "Mo": [[3.81, 4.57, 2.28], [2.73, 10.6, 6.47], [1.35, 7.87, 3.96], [3.5, 9.53, 9.48], [6.87, 10.1, 3.1], [5.29, 9.41, 6.86], [5.05, 7.24, 2.26], [7.19, 9.15, 8.87], [7.01, 0.59, 5.77], [2.08, 10.33, 3.39], [8.31, 3.63, 3.65], [7.79, 6.1, 8.08], [8.89, 5.8, 5.57], [4.94, 7.24, 8.81], [9.01, 8.08, 3.84], [2.1, 6.54, 1.83], [6.54, 1.34, 8.29], [10.36, 5.61, 3.26], [8.16, 1.42, 1.8], [4.22, 10.01, 1.68], [6.44, 7.12, 4.94], [7.66, 4.34, 10.53], [4.59, 0.71, 4.43], [5.95, 4.15, 8.02], [9.26, 0.45, 7.32], [4.0, 1.66, 10.27], [1.79, 3.75, 9.44], [3.69, 2.62, 7.71], [10.16, 4.15, 7.95], [6.06, 3.06, 1.49], [2.39, 7.75, 6.73], [1.06, 5.38, 5.7], [0.95, 9.35, 8.44], [10.01, 2.87, 10.52], [0.82, 2.3, 6.36], [5.77, 2.87, 5.7], [0.29, 0.83, 1.76], [8.27, 3.14, 6.67], [9.21, 0.32, 9.87], [0.86, 2.87, 3.92], [7.05, 7.16, 0.14], [3.07, 1.94, 2.41], [3.33, 3.57, 4.98], [7.83, 5.82, 2.28]], "Ti": [[5.94, 4.71, 3.8], [4.24, 8.77, 4.51], [6.36, 0.24, 0.18], [8.44, 8.5, 6.57], [8.87, 8.96, 1.13], [0.18, 9.78, 5.29], [2.14, 6.84, 9.62], [9.26, 1.51, 4.48], [10.07, 6.14, 0.27], [1.38, 1.11, 9.05]], "W": [[3.61, 6.2, 4.57], [4.52, 4.53, 10.15], [1.29, 8.98, 0.82], [10.43, 7.02, 7.86], [3.54, 5.38, 7.43], [1.08, 3.93, 1.6]]}}, "density": {"method": "The volume that VASP's r²SCAN gave after the learned potential's quench.", "known_error": "Against 31 measured amorphous metals it was 3% high on average, and its root-mean-square error in a change was 9%.", "g_per_cm3": 8.58}, "resistivity": {"method": "Calculated by the Kubo–Greenwood formula, in r²SCAN without spin, by our plane-wave PAW DFT code, at 500 eV on a shifted 3×3×3 mesh. The formula's delta function is broadened to a half-width of 0.1 eV at 1/e of its height. The conductivity is averaged over the axes. The structure is VASP's relaxed one, with no thermal motion, so the temperature enters only by the Fermi function. Spin–orbit coupling, localisation beyond the cell, and a real sample's impurities, voids and surfaces are left out.", "known_error": "It narrowly missed our bar on 93 measured amorphous metals with under 40% of Mn, Fe and Co. It was about 10% low on average, and the root-mean-square error of the logarithm was 26% (32% among films), against 53% for one constant. By a split made afterwards, the 71 that are based on transition metals give 21% against 28%, with 83% of clearly different pairs in the right order, where our bar is 85%. All ten that measure over 300 µΩ cm came out at 0.4 to 0.7 of that. Only one of the 93 held nitrogen, and none was a boride or phosphide of an early transition metal.", "cautions": ["Some of these results are doubtful; see the notes after them."], "at_300_k_microohm_cm": 167.0, "at_other_broadenings_microohm_cm": {"0.05 eV": 199.0, "0.2 eV": 156.0, "0.4 eV": 151.0}, "notes_on_the_results": {"cautions": ["In this cell, the program found no broadening at which the conductivity is level at 300 K.", "Among the checked alloys that were calculated at 100 to 200 µΩ cm, one constant did as well as this method (22%), so a small difference from another such alloy may not be real."]}}, "density_of_states": {"method": "Our sums over the same levels, in r²SCAN without spin, by our plane-wave PAW DFT code, each broadened by exp(−x²/s²) with s = 0.15 eV, and counting both spins.", "known_error": "It wasn't checked against measurements. A measured Sommerfeld coefficient is larger than the bare one, by the electrons' coupling to vibrations and spins.", "at_the_fermi_level_per_ev_and_atom": 0.47}, "run_times": ["r²SCAN ground state and Kubo–Greenwood sums in our DFT code (100 atoms): 120 s on 16 vCPUs (AMD EPYC)."]}